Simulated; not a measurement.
{"formula": "RbSrGaF6", "space_group": "P312", "property": "effective masses", "method": {"name": "r²SCAN without spin–orbit coupling or phonons, as the bare bands' conductivity masses, averaged over each edge's carriers at 300 K", "program": "The DFT code and BoltzTraP2 26.3.1", "known_error": "We have no test on bands as narrow as its holes', whose masses depend strongly on the functional, and whose real carriers often hop as small polarons, while in our tests the electrons' masses of 12 semiconductors were 8% off HSE06's."}, "notes": ["A carrier's mass is the harmonic mean over directions.", "The distance to the next band is the least at one k-point, among the states within 0.1 eV of the edge.", "A density-of-states mass gives the effective density of states at 300 K, and can lie under the conductivity mass where a band isn't parabolic.", "Values are capped at 50 mₑ. A heavier mass is only rough, and the interpolation's noise can make it far too light.", "The remaining notes are on the crystal's structure and ground state.", "The gap of a halide in r²SCAN is typically 25 to 35% too narrow, by our tests."], "structure": {"cell": {"a": 5.904, "c": 5.675}, "sites": [["Rb", "1a", 0, 0, 0], ["Sr", "1d", "1/3", "2/3", 0.5], ["Ga", "1f", "2/3", "1/3", 0.5], ["F", "6l", 0.406, 0.0624, 0.6901]], "relaxed_in": "r²SCAN", "starting_structure": "a calculated one from the Alexandria database"}, "values": {"electron_mass_mₑ": 0.6, "electron_masses_by_direction_mₑ": {"in the ab plane": 0.61, "along c": 0.57}, "electron_density_of_states_mass_mₑ": 0.59, "effective_density_of_conduction_states_at_300_K_per_cm3": 1.1e+19, "conduction_bottom_at": "Γ", "distance_to_the_next_conduction_band_eV": 2.69, "hole_mass_mₑ": "over 50", "hole_masses_by_direction_mₑ": {"in the ab plane": "over 50", "along c": 43}, "hole_density_of_states_mass_mₑ": 25, "effective_density_of_valence_states_at_300_K_per_cm3": 3.1e+21, "valence_top_at": "Γ", "distance_to_the_next_valence_band_eV": 0.0}, "ground_state": {"method": "r²SCAN", "program": "dft", "energy_above_hull_meV_per_atom": 72, "magnetic_order": "none"}, "notes_on_the_results": {"notes": ["Holes, whose edge lies at Γ: 57 mₑ in the ab plane and 43.2 along c, with a harmonic mean of 51. Their density-of-states mass, with all bands and valleys, is 25.1 mₑ. At the edge's own wavevector, the next band lies 0.07 eV lower. Among the states within 0.1 eV of the edge, that vertical distance falls to zero."]}, "run_times": {"this_property": ["r²SCAN single point with band energies, 3 runs (9 atoms, 4×4×4 k-mesh): from 8 s (bands at 29 k-points) to 14 s (bands at 54 k-points) on 4 vCPUs, summing to 31 s.", "r²SCAN single point with band energies, 2 runs (9 atoms, 4×4×4 k-mesh, bands at 320 k-points): 8 to 19 s each on 16 vCPUs.", "BoltzTraP2, band interpolation and Boltzmann transport (9 atoms, 9 bands, 107 irreducible k-points): 5 s on 4 vCPUs (AMD EPYC).", "Together these used 9.6 vCPU-minutes."]}}